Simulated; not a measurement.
{"material": "amorphous Ta₀.₇Sc₀.₃O₂.₂ on 4H-SiC", "family": "amorphous insulators on GaN and silicon carbide", "design": {"channel": "4H-SiC", "host": "Ta", "guest": "Sc", "share": 0.3, "nitrogen": 0}, "what": "one cell of amorphous Ta₀.₇Sc₀.₃O₂.₂", "formula": "Sc9Ta21O66", "method": "Quenched from the melt with the learned potential PET-MAD, which also gave the vibrations, and relaxed with its cell in r²SCAN (our DFT code). The gap with vibrations is from one snapshot, so its difference from the gap at rest is noisy. A gap is at Γ. It passes over one filled level for every 20 anions, and up to as many empty ones that are spread over fewer than ten atoms. The optical permittivity is from r²SCAN in VASP.", "check_against_measurements": {"summary": "Barriers for holes were compared with 18 photoemission values from three groups, mostly of simple oxides on GaN. A change of insulator within one group's values was 0.63 eV off, against 1.03 eV for predicting no change, but among the metal oxides alone it was hardly better than predicting no change. Barriers for electrons failed the same check (1.6 eV off, no better than no change), and oxynitrides, the interface's own dipole and the other properties are unchecked.", "properties": {"barrier for holes": {"bar": "missed, with an error in a change of 0.63 eV, where 0.5 was allowed and predicting no change gives 1.03", "least_change_taken_as_resolved": "0.65 eV"}}, "failed": {"barrier for electrons": "an error in a change of 1.63 eV, against a bar of 0.50 and 1.60 for predicting no change"}}, "known_limit": "Against 12 measured cases on GaN and SiC, ten of this method's conduction edges were within about 0.8 eV, as often high as low. MgO's was about 3 eV too low, and that of an oxide of Al and Ti 1.5 eV too high. So a change in the barrier for electrons between insulators was no better than predicting none.", "caveats": ["By our own rule, a cell is partly crystallised if its cations' strongest Bragg peak is over half a perfect crystal's. Glassy ones have 0.15 to 0.4 of it, and some lie between.", "The hybrid's gaps of these glasses can miss those of real films by about 2 eV either way. Silica's is 9.9 eV against a measured 8.9 (Afanas'ev and Stesmans, 2000), and MgO's barriers on GaN are 2.3 eV for holes and 0.1 for electrons, against a measured 1.2 and 2.8 (Supardan and colleagues, 2019)."], "quench_ps": 14.1, "partly_crystallised": false, "density_g_cm3": 6.216, "optical_permittivity_zz": 3.801, "gap_ev": {"r2scan": 3.92, "hse06": 5.002, "dielectric_dependent_pbe0": 5.895, "dielectric_dependent_pbe0_with_vibrations": 5.771}, "cations": {"Sc": {"anions_around": 5.778, "median_bond_angstrom": 2.116}, "Ta": {"anions_around": 5.762, "median_bond_angstrom": 1.968}}, "largest_force_left_ev_angstrom": 0.056, "structure_from_learned_potential": {"lattice_angstrom": [[11.198, 0.0, 0.0], [0.0, 11.198, 0.0], [0.0, 0.0, 11.198]], "sites_fractional": [["Ta", 0.5299, 0.6557, 0.9898], ["Sc", 0.803, 0.0928, 0.8719], ["O", 0.4329, 0.9926, 0.9139], ["Sc", 0.6327, 0.9591, 0.0618], ["O", 0.2612, 0.3715, 0.5464], ["O", 0.2382, 0.1563, 0.1528], ["O", 0.8758, 0.7906, 0.3357], ["Ta", 0.1792, 0.0107, 0.2284], ["O", 0.4349, 0.2591, 0.1678], ["O", 0.458, 0.2112, 0.9126], ["O", 0.5692, 0.7831, 0.6605], ["O", 0.6104, 0.7858, 0.056], ["Ta", 0.5483, 0.0992, 0.7956], ["O", 0.0334, 0.9527, 0.166], ["O", 0.6588, 0.891, 0.4427], ["O", 0.287, 0.3116, 0.0046], ["O", 0.9773, 0.3254, 0.3623], ["O", 0.1142, 0.6995, 0.1224], ["O", 0.4979, 0.042, 0.1382], ["O", 0.8784, 0.9515, 0.5192], ["Sc", 0.5799, 0.3807, 0.5577], ["O", 0.6971, 0.111, 0.4071], ["Ta", 0.9505, 0.0467, 0.6471], ["O", 0.8686, 0.7378, 0.0951], ["Ta", 0.1542, 0.5825, 0.2233], ["O", 0.2008, 0.4656, 0.8612], ["Ta", 0.1851, 0.4683, 0.6961], ["O", 0.7047, 0.6282, 0.3093], ["O", 0.0519, 0.3773, 0.624], ["O", 0.7803, 0.3158, 0.2693], ["Sc", 0.8928, 0.3318, 0.6726], ["Ta", 0.8213, 0.6368, 0.8008], ["Ta", 0.8553, 0.6512, 0.231], ["Ta", 0.2702, 0.9718, 0.6188], ["O", 0.2063, 0.6576, 0.3654], ["O", 0.9903, 0.5636, 0.2943], ["O", 0.3567, 0.5092, 0.7156], ["Ta", 0.887, 0.0703, 0.1284], ["O", 0.2572, 0.2831, 0.7575], ["O", 0.1295, 0.094, 0.3561], ["O", 0.8363, 0.9661, 0.7381], ["Ta", 0.3095, 0.7767, 0.4245], ["Ta", 0.8181, 0.2299, 0.4047], ["Ta", 0.799, 0.9377, 0.3643], ["O", 0.7502, 0.1212, 0.0473], ["O", 0.3895, 0.938, 0.4981], ["O", 0.4789, 0.2189, 0.5018], ["Ta", 0.2906, 0.3388, 0.1811], ["O", 0.6792, 0.2019, 0.7971], ["O", 0.1902, 0.8414, 0.5356], ["O", 0.9544, 0.2291, 0.1171], ["O", 0.2296, 0.3117, 0.3307], ["O", 0.9435, 0.18, 0.5329], ["Ta", 0.4751, 0.6491, 0.6838], ["Ta", 0.5444, 0.5843, 0.2969], ["O", 0.9549, 0.7294, 0.8563], ["O", 0.5883, 0.5353, 0.6412], ["O", 0.6761, 0.6369, 0.8868], ["O", 0.3105, 0.5109, 0.1966], ["O", 0.9291, 0.1758, 0.7619], ["O", 0.5303, 0.4577, 0.3997], ["Sc", 0.5426, 0.0484, 0.483], ["O", 0.2909, 0.867, 0.7515], ["Ta", 0.3851, 0.1233, 0.051], ["Ta", 0.347, 0.2434, 0.616], ["O", 0.8453, 0.4991, 0.1364], ["O", 0.4519, 0.7158, 0.3369], ["O", 0.8602, 0.4799, 0.767], ["O", 0.8033, 0.7162, 0.6613], ["O", 0.4773, 0.3128, 0.7109], ["O", 0.3821, 0.7438, 0.0477], ["O", 0.0899, 0.9663, 0.6919], ["O", 0.6492, 0.9908, 0.8804], ["O", 0.2144, 0.1304, 0.5669], ["O", 0.469, 0.4925, 0.9275], ["Ta", 0.9402, 0.3765, 0.2016], ["Sc", 0.008, 0.8203, 0.0188], ["Sc", 0.12, 0.2598, 0.4585], ["O", 0.4408, 0.7173, 0.8453], ["O", 0.7636, 0.9501, 0.1932], ["O", 0.609, 0.0311, 0.6428], ["O", 0.272, 0.8889, 0.2952], ["O", 0.1265, 0.623, 0.677], ["O", 0.3736, 0.6852, 0.556], ["O", 0.3918, 0.0799, 0.6953], ["Ta", 0.3671, 0.3767, 0.8659], ["Sc", 0.1095, 0.78, 0.747], ["O", 0.8924, 0.0873, 0.3103], ["Sc", 0.7131, 0.8715, 0.6252], ["O", 0.9241, 0.9881, 0.9809], ["Ta", 0.3273, 0.8535, 0.9346], ["O", 0.7562, 0.3267, 0.5367], ["O", 0.1032, 0.4221, 0.1562], ["O", 0.5433, 0.5575, 0.1337], ["O", 0.1613, 0.812, 0.9177], ["O", 0.2726, 0.9731, 0.0545]]}, "structure_after_r2scan": {"lattice_angstrom": [[11.357, 0.056, 0.224], [0.056, 10.812, -0.068], [0.224, -0.068, 11.45]], "sites_fractional": [["Ta", 0.5237, 0.653, 0.996], ["Sc", 0.7977, 0.0902, 0.8785], ["O", 0.4187, 0.9946, 0.8994], ["Sc", 0.6339, 0.9595, 0.0736], ["O", 0.2698, 0.378, 0.55], ["O", 0.2416, 0.1566, 0.1592], ["O", 0.8944, 0.7984, 0.3275], ["Ta", 0.1763, 0.0076, 0.2246], ["O", 0.4334, 0.2711, 0.1496], ["O", 0.4526, 0.2141, 0.9011], ["O", 0.5598, 0.796, 0.658], ["O", 0.5969, 0.7836, 0.0718], ["Ta", 0.5509, 0.0929, 0.7972], ["O", 0.0323, 0.9575, 0.159], ["O", 0.664, 0.884, 0.4499], ["O", 0.2791, 0.2994, 0.9999], ["O", 0.9835, 0.3169, 0.3675], ["O", 0.0702, 0.698, 0.1411], ["O", 0.4885, 0.0441, 0.1209], ["O", 0.8758, 0.9448, 0.5245], ["Sc", 0.5848, 0.3856, 0.5537], ["O", 0.7052, 0.1111, 0.422], ["Ta", 0.9469, 0.0398, 0.6507], ["O", 0.8548, 0.753, 0.0832], ["Ta", 0.1445, 0.5812, 0.2292], ["O", 0.1924, 0.4619, 0.8607], ["Ta", 0.1844, 0.4632, 0.698], ["O", 0.7219, 0.643, 0.2885], ["O", 0.0566, 0.3717, 0.6258], ["O", 0.7862, 0.327, 0.286], ["Sc", 0.8947, 0.3313, 0.6737], ["Ta", 0.819, 0.6359, 0.8138], ["Ta", 0.8746, 0.6633, 0.2154], ["Ta", 0.2729, 0.9668, 0.6122], ["O", 0.2091, 0.6497, 0.3645], ["O", 0.9859, 0.5502, 0.3031], ["O", 0.3519, 0.5171, 0.7244], ["Ta", 0.8825, 0.0691, 0.1325], ["O", 0.2599, 0.2782, 0.7526], ["O", 0.1306, 0.0937, 0.3543], ["O", 0.8351, 0.9564, 0.7433], ["Ta", 0.3161, 0.7726, 0.4153], ["Ta", 0.8267, 0.233, 0.415], ["Ta", 0.8023, 0.939, 0.3707], ["O", 0.7494, 0.1221, 0.0522], ["O", 0.3937, 0.9331, 0.4883], ["O", 0.4892, 0.2231, 0.5], ["Ta", 0.2882, 0.3435, 0.175], ["O", 0.6747, 0.2013, 0.8083], ["O", 0.1952, 0.8428, 0.5256], ["O", 0.9535, 0.2277, 0.123], ["O", 0.2368, 0.328, 0.3306], ["O", 0.9427, 0.177, 0.5397], ["Ta", 0.4661, 0.6577, 0.6802], ["Ta", 0.5661, 0.5905, 0.2889], ["O", 0.953, 0.733, 0.8556], ["O", 0.5816, 0.5426, 0.6422], ["O", 0.6718, 0.6355, 0.8971], ["O", 0.2967, 0.5225, 0.1728], ["O", 0.9214, 0.1736, 0.7641], ["O", 0.5535, 0.4681, 0.3971], ["Sc", 0.5483, 0.0417, 0.4985], ["O", 0.2873, 0.8575, 0.7443], ["Ta", 0.3761, 0.1244, 0.0381], ["Ta", 0.356, 0.2442, 0.6127], ["O", 0.8631, 0.5031, 0.1301], ["O", 0.4614, 0.7186, 0.3289], ["O", 0.8629, 0.4753, 0.7812], ["O", 0.7947, 0.7032, 0.6737], ["O", 0.4763, 0.3197, 0.7064], ["O", 0.3732, 0.7412, 0.0443], ["O", 0.0901, 0.965, 0.6885], ["O", 0.6429, 0.9853, 0.8902], ["O", 0.2245, 0.1303, 0.561], ["O", 0.455, 0.4914, 0.9345], ["Ta", 0.9414, 0.3783, 0.2121], ["Sc", 0.0035, 0.8233, 0.0139], ["Sc", 0.1299, 0.2616, 0.456], ["O", 0.4451, 0.722, 0.8469], ["O", 0.7571, 0.9558, 0.2057], ["O", 0.6252, 0.0341, 0.6487], ["O", 0.2683, 0.882, 0.2877], ["O", 0.1236, 0.6207, 0.6744], ["O", 0.3758, 0.6832, 0.5471], ["O", 0.4045, 0.0729, 0.6779], ["Ta", 0.3601, 0.3776, 0.8632], ["Sc", 0.1075, 0.7789, 0.7518], ["O", 0.8951, 0.087, 0.3136], ["Sc", 0.7168, 0.8641, 0.6273], ["O", 0.9213, 0.9902, 0.9814], ["Ta", 0.3234, 0.8465, 0.9265], ["O", 0.7612, 0.3344, 0.5449], ["O", 0.1049, 0.414, 0.1611], ["O", 0.5434, 0.548, 0.1341], ["O", 0.1606, 0.801, 0.9185], ["O", 0.2652, 0.973, 0.0471]]}, "run_times": ["r²SCAN and HSE06 on the channel's crystal in our DFT code (8 atoms): 8 s on 16 vCPUs (Intel Xeon).", "melt, quench and vibrations of the glass with PET-MAD, 6 runs (96 atoms): 1,505 to 1,688 s each on 4 vCPUs (AMD EPYC).", "r²SCAN relaxation of the glass in our DFT code, 6 runs (96 atoms): 323 to 549 s each on 16 vCPUs (Intel Xeon).", "levels of the glass in our DFT code, once with HSE06 and twice with dielectric-dependent PBE0, 6 runs (96 atoms): 288 to 812 s each on 16 vCPUs (Intel Xeon).", "melt and quench of the insulator on the channel with PET-MAD, 10 runs (276 atoms): 730 to 1,356 s each on 16 vCPUs (AMD EPYC, Intel Xeon).", "r²SCAN relaxation of the stack in our DFT code, 10 runs (372 atoms): 285 to 826 s each on 16 vCPUs (AMD EPYC, Intel Xeon)."]}